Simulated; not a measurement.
{"formula": "KHgUBr6", "space_group": "P-31c", "property": "electric field gradients and quadrupole couplings", "method": {"name": "r²SCAN+U (U = 1 eV on uranium)", "program": "dft", "known_error": "These runs use the DFT code's usual PAW data, as the ground state did."}, "notes": ["The gradients are for atoms at rest. Vzz is the tensor's principal value of largest size. A coupling is the size of eQVzz/h, for the isotope's tabulated quadrupole moment Q (Stone, IAEA, INDC(NDS)-0833, 2021).", "Spin–orbit coupling is left out, which can move the gradients at and beside Hg and U. In our tests it moved some heavy elements' by next to nothing, and Bi's in Bi₂Se₃ by over half.", "We haven't compared a gradient at Hg with measurement, so the known error doesn't cover it.", "The gradients are those of the magnetic state, whose order, uneven filling of the orbitals or slight distortion can give a site a gradient or an asymmetry that the structure's symmetry forbids. Where it makes a site's atoms differ, the largest is given. An NQR line leaves out the hyperfine field of that order, which would split it.", "The remaining notes are on the crystal's structure and ground state.", "The ground state's moments on uranium are the spins alone, without the orbital moments that spin–orbit coupling brings. The real moments on uranium, and their order, may be quite different, or they may vanish.", "In our tests on UO₂, CeO₂ and CeF₃, the gap in r²SCAN+U was about 1 to 3 eV too narrow (against the measured gaps in Chen and Kaltsoyannis, J. Phys. Chem. C 126, 11426, 2022; Lukens et al., Chemical Science, 2023; and Itoh et al., Journal of Luminescence, 2009).", "With spin–orbit coupling a gap in r²SCAN+U is usually too narrow, so it needn't be nearer the real one than the gap without.", "r²SCAN+U can choose the wrong magnetic order, or give one to a crystal that really has none."], "caution": "The crystal's structure or ground state is in some doubt; see the notes after the results.", "structure": {"cell": {"a": 8.155, "c": 13.298}, "sites": [["K", "2c", "1/3", "2/3", 0.25], ["Hg", "2b", 0, 0, 0], ["U", "2d", "2/3", "1/3", 0.25], ["Br", "12i", 0.0594, 0.3984, 0.6324]], "relaxed_in": "r²SCAN+U (U = 1 eV on uranium)", "starting_structure": "a calculated one from the Alexandria database"}, "values": {"sites": {"K": {"Vzz_1e21_V_per_m2": 0.74, "asymmetry": 0.0, "isotope": "39K", "quadrupole_coupling_size_MHz": 1.07, "highest_NQR_line_MHz": 0.536}, "Hg": {"Vzz_1e21_V_per_m2": 0.81, "asymmetry": 0.07, "Vzz_axis": "along c", "isotope": "201Hg", "quadrupole_coupling_size_MHz": 7.63, "highest_NQR_line_MHz": 3.82}, "U": {"Vzz_1e21_V_per_m2": null}, "Br": {"Vzz_1e21_V_per_m2": 12.5, "asymmetry": 0.32, "isotope": "79Br", "quadrupole_coupling_size_MHz": 93.2, "highest_NQR_line_MHz": 47.4}}}, "ground_state": {"method": "r²SCAN+U", "program": "dft", "energy_above_hull_meV_per_atom": 132, "magnetic_order": "antiferromagnetic"}, "notes_on_the_results": {"notes": ["In 10²¹ V/m², Vzz comes out as +2.94 (asymmetry 0.01) at U. That isn't given as a value, since the f shell may be partly filled, and this calculation can't be relied on for which of its orbitals are filled.", "Among the atoms of Hg, Vzz lies along 2 different directions.", "The remaining notes are on the crystal's structure and ground state.", "The electrons with a U may settle in several states, and this is the lowest that a search found in this cell.", "The ground state's band edges weren't searched for again with spin–orbit coupling, so its gap with that may be too wide."]}, "run_times": {"this_property": ["r²SCAN+U single point with electric field gradients (36 atoms, 54 k-points, spin-polarised): 3.2 min on 16 vCPUs (Intel Xeon)."]}}